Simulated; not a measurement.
{"formula": "Na2SnO3", "space_group": "C2/c", "property": "dielectric response", "method": {"name": "r²SCAN perturbation theory, at 0 K", "program": "dft", "known_error": "In our tests against measurements, in r²SCAN, electronic permittivities of main-group and closed-shell compounds were typically 4% too high (65 crystals), and static ones under 20 were 4% off (85, mostly measured at room temperature)."}, "notes": ["The indices and the reflectance, at normal incidence, hold well below the gap and above the vibrations, and the polarisability is by Clausius and Mossotti's relation. A single permittivity is a mean over directions, and the single index and the reflectance follow from the mean electronic permittivity. The principal indices are listed lowest first, and the birefringence is their spread.", "Tensors have x along a and y in the plane of a and b, and a Born tensor is that of the atom at its site's listed position, with a row for each direction of the field. An element's sites are numbered in the structure's order.", "The listed frequencies are harmonic, at Γ and transverse, with each degenerate set given once. Stability away from Γ wasn't calculated.", "The values leave out spin–orbit coupling.", "The remaining notes are on the crystal's structure and ground state.", "The gap in r²SCAN is typically 20 to 30% too narrow, by our tests."], "structure": {"cell": {"a": 5.53, "b": 9.587, "c": 11.031, "beta": 99.8}, "sites": [["Na", "4c", 0.25, 0.25, 0], ["Na", "4e", 0, 0.5853, 0.25], ["Na", "8f", 0.2369, 0.4212, 0.4998], ["Sn", "4e", 0, 0.2511, 0.25], ["Sn", "4e", 0, 0.9184, 0.25], ["O", "8f", 0.0954, 0.0847, 0.1438], ["O", "8f", 0.1472, 0.4009, 0.1431], ["O", "8f", 0.1488, 0.2304, 0.6444]], "relaxed_in": "r²SCAN", "starting_structure": "a calculated one from the Materials Cloud three-dimensional crystals database, as copied in the data set Massive Atomic Diversity"}, "values": {"static_permittivity": 8.75, "electronic_permittivity": 3.21, "ionic_permittivity": 5.53, "refractive_index": 1.79, "principal_refractive_indices": [1.7, 1.836, 1.838], "birefringence": 0.138, "reflectance_below_the_gap": 0.081, "electronic_polarisability_Å3_per_formula_unit": 7.3, "static_permittivity_tensor": [[9.42, 0, -0.21], [0, 9.79, 0], [-0.21, 0, 7.03]], "electronic_permittivity_tensor": [[3.37, 0, 0], [0, 3.38, 0], [0, 0, 2.89]], "born_charges_e": [{"site": "Na1", "mean": 1.1, "tensor": [[1.05, 0.11, 0.02], [0.11, 0.92, -0.03], [0, 0, 1.33]]}, {"site": "Na2", "mean": 0.93, "tensor": [[1.07, 0, 0], [0, 1.07, 0], [0, 0, 0.65]]}, {"site": "Na3", "mean": 1.1, "tensor": [[0.95, 0.06, -0.01], [0.06, 1.02, -0.01], [0, 0, 1.33]]}, {"site": "Sn1", "mean": 3.61, "tensor": [[4.12, 0, 0.01], [0, 4.14, 0], [-0.01, 0, 2.57]]}, {"site": "Sn2", "mean": 3.61, "tensor": [[4.13, 0, -0.01], [0, 4.13, 0], [0.01, 0, 2.57]]}, {"site": "O1", "mean": -1.9, "tensor": [[-1.6, 0.01, 0.18], [-0.01, -2.48, 0], [0.25, 0, -1.62]]}, {"site": "O2", "mean": -1.92, "tensor": [[-2.27, -0.38, -0.1], [-0.38, -1.83, 0.16], [-0.13, 0.21, -1.64]]}, {"site": "O3", "mean": -1.9, "tensor": [[-2.27, -0.38, -0.08], [-0.4, -1.83, 0.15], [-0.12, 0.21, -1.61]]}], "infrared_active_frequencies_cm-1": [109, 114, 137, 139, 157, 159, 194, 200, 206, 214, 231, 243, 262, 264, 273, 276, 282, 290, 329, 332, 351, 363, 370, 400, 403, 408, 412, 415, 467, 467, 470, 500, 532, 532, 566, 566], "permittivity_that_each_adds": [0.1, 0.3, 0.21, 0.15, 0.05, 0.37, 0.02, 0.01, 0.02, 0.02, 0.07, 0.06, 0.0, 0.14, 0.01, 0.01, 0.03, 0.23, 0.07, 0.05, 0.77, 1.0, 0.5, 0.22, 0.01, 0.04, 0.26, 0.09, 0.38, 0.13, 0.23, 0.0, 0.0, 0.0, 0.0, 0.0], "other_optical_frequencies_cm-1": [66, 67, 122, 139, 170, 183, 189, 219, 227, 239, 244, 269, 271, 275, 276, 322, 323, 344, 354, 356, 380, 405, 408, 412, 412, 466, 472, 501, 532, 533, 557, 567, 589], "highest_polar_longitudinal_frequency_cm-1": 605}, "ground_state": {"method": "r²SCAN", "program": "dft", "energy_above_hull_meV_per_atom": 0, "magnetic_order": "none"}, "notes_on_the_results": {"notes": ["Of the 5.53 that the ions add to the mean permittivity, 1.00 comes from the vibration at 363 cm⁻¹ (kinetic energy 75% O and 18% Na), 0.77 from that at 351 cm⁻¹ (79% O and 16% Na) and 0.50 from that at 370 cm⁻¹ (67% O and 29% Na). The lowest vibration that adds 0.1 or more is at 109 cm⁻¹ (96% Na), and adds 0.10. The polar vibrations' mean frequency, weighted by what each adds and taken over inverse squares, is 233 cm⁻¹.", "The lowest optical vibration's kinetic energy is 71% Sn and 22% O, and the highest one's 78% O and 20% Sn.", "The structure's symmetry forbids piezoelectricity."]}, "run_times": {"this_property": ["r²SCAN DFPT Γ-point phonons, permittivity and Born charges with their ground state (24 atoms, 32 k-points, further k-points of its own for the field's response): 52 s on 16 vCPUs (AMD EPYC)."]}}